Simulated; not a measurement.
{"formula": "K3Cu2CrCl9", "space_group": "C2/m", "property": "magnetic ground state among collinear orders", "method": {"name": "r²SCAN+U (U = 3 eV on Cu and 1 eV on Cr)", "program": "dft", "known_error": "On oxides and halides with a U in our tests, it told rightly whether a magnet has a net moment or is an antiferromagnet in 158 of 184, missed measured ordered moments by 0.3 μB on average, and gave an order to 10 of 11 that really have none. Its competing phases and elements may have used any of our builds. Put on one zero, their energies agreed within 0.13 meV per atom in nine of ten, but about one magnetic run in fifty ended in another state."}, "notes": ["The moments are spins alone, and a site's is that within a sphere whose radius is about 0.4 of its atom's shortest bond.", "A label such as Cl1 counts that element's sites, in the structure's order."], "caution": "Some of these results are doubtful; see the notes after them.", "structure": {"cell": {"a": 11.631, "b": 7.273, "c": 8.563, "beta": 97.77}, "sites": [["K", "2a", 0, 0, 0], ["K", "4i", 0.3324, 0, 0.329], ["Cu", "4i", 0.32, 0, 0.8633], ["Cr", "2c", 0, 0, 0.5], ["Cl", "2b", 0, 0.5, 0], ["Cl", "4e", 0.25, 0.25, 0], ["Cl", "4i", 0.1968, 0, 0.6303], ["Cl", "8j", 0.0533, 0.2278, 0.3295]], "relaxed_in": "r²SCAN+U (U = 3 eV on Cu and 1 eV on Cr)", "starting_structure": "a calculated one from the Alexandria database"}, "values": {"magnetic_order": "ferromagnetic", "kind_of_order_is_decided_in_this_method": false, "net_moment_μB_per_formula_unit": 4.0, "magnetisation_T": 0.13, "site_moments_μB": {"Cu": 0.31, "Cr": 2.75, "Cl1": 0.09, "Cl2": 0.06}, "spin_polarisation_at_fermi_level_percent": -100, "whole_band_gap_of_the_insulating_spin_eV": 1.98, "list_of_orders_from_another_structure_or_filling": [{"order": "parallel spins", "energy_meV_per_magnetic_atom": 0}, {"order": "parallel spins on Cr with Cu opposed", "energy_meV_per_magnetic_atom": 12.6}, {"order": "spins opposed in 1/3 of the Cr–Cr pairs at 6.87 Å and all at 8.46 Å", "energy_meV_per_magnetic_atom": 29}, {"order": "spins opposed in 2/3 of the Cr–Cr pairs at 6.87 Å and all at 8.46 Å", "energy_meV_per_magnetic_atom": 45}]}, "ground_state": {"method": "r²SCAN+U", "program": "dft", "energy_above_hull_meV_per_atom": 33}, "notes_on_the_results": {"notes": ["By their coarse meshes of k-points, the list's energies can be several meV off.", "The runs in the list of orders had another structure, spin state or filling of the orbitals than the ground state, so their energies don't measure the coupling of its spins.", "The polarisation is averaged over about 0.1 eV, and is negative since it favours the minority spin.", "The crystal's relaxation began in space group P-3m1 with 15 atoms in the primitive cell, and didn't keep that symmetry.", "The magnetic order is undecided, since the lowest states are too close to rank with confidence. One of them has opposed spins and no net moment, and the values are for another. The pairs that Cl bridges at over 140° are Cu–Cl–Cu at 4.51 Å (180°) and 4.73 Å (180°); and Cr–Cl–Cu at 4.52 Å (148°).", "This is the lowest state found from 12 collinear starts. The list's distances and energies, per Cr, are from rougher runs with fewer k-points, on the structure to which parallel spins first relaxed. With the two compared states relaxed and with the full k-points, the best other state lies 0.3 meV per Cr higher. The best other state turns over less often than the simplest orders do, as with two layers up and two down, or unevenly, as with one spin in four. Against parallel spins, the lowest of the simplest lies at +45 meV per Cr in the rougher runs. The gap depends on the order: in r²SCAN+U and on the same k-points, another state, with opposed spins and no net moment, has a gap of 0.28 eV. The list leaves out further states, from +56 up.", "Parallel spins gain 67 meV per Cr on leaving the crystal's symmetry, under which the electrons share a degenerate level's orbitals equally. That comes from filling some of those orbitals rather than others, together with the distortion, and mostly from the filling if the atoms hardly move.", "The electrons with a U may settle in several states, and this is the lowest that a search found in this cell.", "It is a half-metal, with its gap in the majority spin.", "The crystal comes out as a metal with its U, which suits insulators: a U favours moments, and an order of charges or orbitals that would open a gap can be missed."]}}